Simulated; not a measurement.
{"formula": "Zr4InBi2", "space_group": "I-42d", "property": "optical response and colour of a metal", "method": {"name": "r²SCAN", "program": "dft", "known_error": "In our tests on 21 metals, its reflectance near 633 nm missed the measured one by 4 percentage points in the median, but by 19 to 28 in copper, TiN and AuAl₂, and in an earlier test by 38 in VN."}, "notes": ["The spectrum is that of independent particles, without local fields or spin–orbit coupling. The free electrons' damping isn't calculated, but taken as 0.1 eV. The transitions between bands are smeared by 0.1 eV, and their lifetimes, which would smooth peaks and dips, are left out.", "A reflectance is a flat surface's at normal incidence, and the colour is that of its mirror reflection in daylight. They and ε are means over polarisations. The film is free-standing and has that mean ε, and the sunlight is AM1.5G. The sphere is far smaller than the wavelength, and a value for a range is a mean over photon energy.", "The lowest plasmon is taken as the first energy at which ε₁ rises through zero with an ε₂ under 2, or under 5 if that zero is sharp. The strongest peak of energy loss can lie far higher. Over 8 eV ε₁ often grazes zero, so the plasmon can be many eV wide, and another zero could have counted. Its energy hasn't been tested against measurement."], "structure": {"cell": {"a": 8.753, "c": 8.805}, "sites": [["Zr", "16e", 0.0762, 0.1756, 0.2956], ["In", "4a", 0, 0, 0], ["Bi", "8d", 0.3765, 0.25, 0.125]], "relaxed_in": "r²SCAN", "starting_structure": "a calculated one from the Alexandria database"}, "values": {"unscreened_plasma_energy_of_free_electrons_eV": 2.18, "polarisation_of_plasmon_and_onset": "none, as they are those of the mean ε", "lowest_plasmon_eV": 16.02, "interband_onset_eV": null, "reflectance_percent": {"450 nm": 45, "550 nm": 45, "633 nm": 48, "650 nm": 49}, "permittivity_at_633_nm": {"ε1": 1.9, "ε2": 16}, "interband_ε2": {"0.5 eV": 55, "0.75 eV": 42, "1 eV": 29, "1.25 eV": 27, "1.5 eV": 20, "2 eV": 15, "3 eV": 12, "5 eV": 10}, "colour_CIELAB": {"L*": 73, "a*": 2, "b*": 1, "C*": 2}, "sunlight_absorbed_by_an_opaque_piece_percent": 48, "daylight_through_a_10_nm_film_percent": 30, "width_of_hyperbolic_range_eV": 0.0, "absorption_of_a_small_sphere_in_water_um2_per_um3": {"400 to 700 nm": 15, "700 to 1350 nm": 5.9}, "mean_interband_ε2_from_800_to_2500_nm": 33}, "ground_state": {"method": "r²SCAN", "program": "dft", "energy_above_hull_meV_per_atom": 80, "magnetic_order": "none"}, "notes_on_the_results": {"notes": ["The mean ε₁ first rises through zero at 0.55 eV, but with an ε₂ of 56 that is too damped to count as a plasmon. The lowest zero that is sharp, or has little loss, is the plasmon at 16.02 eV.", "Up to 8 eV, the mean ε₂ of the transitions between bands has a local peak of 15 at 3.8 eV. It is already over 1 at 0.3 eV, the lowest energy that is looked at, so no onset is given. A clear window, in which it stays under 1 just above the plasmon, is looked for only where the plasmon lies under 5 eV.", "The absorption of a small sphere of it in water has no strong, clear peak between 0.5 and 5 eV, but rises to 49 μm² per μm³ by 5 eV. The sphere's plasmon needs ε₁ near −3.5 and a small ε₂.", "From 3.98 eV to 4.46 eV, ε₁ is negative for one polarisation and positive for another, and that is the widest of several such stretches. But to count as hyperbolic it has to be larger in size than ε₂ in both, and no such range is 0.05 eV wide. Within that stretch it comes nearest at 4.27 eV, where ε is −0.70 + 12i across c and 0.72 + 12i along c."]}, "run_times": {"this_property": ["r²SCAN single point with independent-particle optics (14 atoms, 192 k-points, 48-point k-mesh for the optics, 226 bands, k·p interpolation between the k-points): 4.2 min on 4 vCPUs (Intel Xeon)."]}}